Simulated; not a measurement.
{"formula": "LiAg2PdBr6", "space_group": "P1", "property": "electric field gradients and quadrupole couplings", "method": {"name": "r²SCAN+rVV10", "program": "dft", "known_error": "In our tests on 74 crystals, none a known magnet or with a U, 83 quadrupole couplings lay typically 10% from the measured ones, but small ones can be far off, and in four salts with nearly degenerate d orbitals Fe's Mössbauer splittings were mostly 1.6 to 3 times too large."}, "notes": ["The gradients are for atoms at rest. Vzz is the tensor's principal value of largest size. A coupling is the size of eQVzz/h, for the isotope's tabulated quadrupole moment Q (Stone, IAEA, INDC(NDS)-0833, 2021). A site's number counts its element's sites in the structure's order.", "The gradients are those of the magnetic state, whose order, uneven filling of the orbitals or slight distortion can give a site a gradient or an asymmetry that the structure's symmetry forbids. Where it makes a site's atoms differ, the largest is given. An NQR line leaves out the hyperfine field of that order, which would split it.", "The remaining notes are on the crystal's structure and ground state.", "Without a U, the gap in r²SCAN+rVV10 of a compound with moments on an open d shell can be several times too narrow.", "r²SCAN+rVV10 can choose the wrong magnetic order, or give one to a crystal that really has none."], "structure": {"cell": {"a": 6.587, "b": 6.846, "c": 6.961, "alpha": 62.75, "beta": 68.12, "gamma": 76.58}, "sites": [["Li", "1a", 0, 0, 0], ["Ag", "1a", 0.3959, 1.0015, 0.2448], ["Ag", "1a", 0.7116, 0.6709, 0.8035], ["Pd", "1a", 0.6803, 0.3382, 0.4609], ["Br", "1a", 0.422, 0.0248, 0.8456], ["Br", "1a", 0.4302, 0.6246, 0.5799], ["Br", "1a", 0.4462, 0.3728, 0.2372], ["Br", "1a", 0.9136, 0.3323, 0.6761], ["Br", "1a", 0.9217, 0.0211, 0.3804], ["Br", "1a", 0.945, 0.6238, 0.0755]], "relaxed_in": "r²SCAN+rVV10", "starting_structure": "a calculated one from the Alexandria database"}, "values": {"sites": {"Li": {"Vzz_1e21_V_per_m2": -0.054, "asymmetry": 0.77, "isotope": "7Li", "quadrupole_coupling_size_MHz": 0.052, "highest_NQR_line_MHz": 0.029}, "Ag1": {"Vzz_1e21_V_per_m2": 7.39, "asymmetry": 0.23}, "Ag2": {"Vzz_1e21_V_per_m2": 2.86, "asymmetry": 0.36}, "Pd": {"Vzz_1e21_V_per_m2": null}, "Br1": {"Vzz_1e21_V_per_m2": 15.9, "asymmetry": 0.42, "Vzz_axis": "at 56° to its shortest bond (to Li)", "isotope": "79Br", "quadrupole_coupling_size_MHz": 119, "highest_NQR_line_MHz": 61.0}, "Br2": {"Vzz_1e21_V_per_m2": 39.5, "asymmetry": 0.5, "Vzz_axis": "towards a neighbouring Pd", "isotope": "79Br", "quadrupole_coupling_size_MHz": 295, "highest_NQR_line_MHz": 154}, "Br3": {"Vzz_1e21_V_per_m2": 41.6, "asymmetry": 0.57, "Vzz_axis": "towards a neighbouring Pd", "isotope": "79Br", "quadrupole_coupling_size_MHz": 310, "highest_NQR_line_MHz": 163}, "Br4": {"Vzz_1e21_V_per_m2": 40.0, "asymmetry": 0.41, "Vzz_axis": "towards a neighbouring Pd", "isotope": "79Br", "quadrupole_coupling_size_MHz": 298, "highest_NQR_line_MHz": 153}, "Br5": {"Vzz_1e21_V_per_m2": 33.4, "asymmetry": 0.21, "Vzz_axis": "towards a neighbouring Pd", "isotope": "79Br", "quadrupole_coupling_size_MHz": 249, "highest_NQR_line_MHz": 125}, "Br6": {"Vzz_1e21_V_per_m2": 23.0, "asymmetry": 0.57, "Vzz_axis": "towards a neighbouring Pd", "isotope": "79Br", "quadrupole_coupling_size_MHz": 172, "highest_NQR_line_MHz": 90.3}}}, "ground_state": {"method": "r²SCAN+rVV10", "program": "dft", "energy_above_hull_meV_per_atom": 52, "magnetic_order": "antiferromagnetic"}, "notes_on_the_results": {"notes": ["In 10²¹ V/m², Vzz comes out as −6.61 (asymmetry 0.22) at Pd. That isn't given as a value, since it's what is left of large parts that cancel, on which our codes have disagreed.", "By Löwdin's projections, Br2's p orbital along the axis of Vzz holds 1.56 electrons, and the two across it 1.89 each on average; Br3's p orbital along the axis of Vzz holds 1.55 electrons, and the two across it 1.90 each on average; Br4's p orbital along the axis of Vzz holds 1.58 electrons, and the two across it 1.92 each on average. These counts move charge from anions to cations, so they compare only between sites with like neighbours, and to about 0.03 electron. In our tests such counts followed large changes of a gradient, but not always those of about 10%."]}, "run_times": {"this_property": ["r²SCAN+rVV10 single point with electric field gradients (20 atoms, 90 k-points, spin-polarised): 2.1 min on 16 vCPUs (Intel Xeon).", "r²SCAN+rVV10 single point (20 atoms, 90 k-points, spin-polarised): 2.7 min on 16 vCPUs (Intel Xeon).", "Together these used 77 vCPU-minutes."]}}